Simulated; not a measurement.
{"formula": "Al4TiO8", "space_group": "C2/m", "property": "spin–orbit splittings at the band edges", "method": {"name": "r²SCAN with spin–orbit coupling", "program": "dft", "known_error": "In our tests on 11 semiconductors with no atom heavier than tellurium, r²SCAN's split-off energies were typically 5% under the measured ones (in Carrier and Wei, arXiv:cond-mat/0403409), while its gaps are usually too narrow, and its spin splittings have had only one test against measurement (Sakano et al., arXiv:1205.3005)."}, "notes": ["The bands, and so the gap, were made self-consistent with spin–orbit coupling, with no atom moved.", "The crystal has an inversion, which with time reversal keeps every level twofold, so no band's spins are split.", "Coordinates of k are in the reciprocal axes of the conventional cell.", "The remaining notes are on the crystal's structure and ground state.", "The gap in r²SCAN is typically 20 to 30% too narrow, by our tests."], "structure": {"cell": {"a": 11.724, "b": 2.934, "c": 9.248, "beta": 123.82}, "sites": [["Al", "4i", 0.238, 0, 0.6323], ["Al", "4i", 0.4631, 0, 0.2892], ["Ti", "2a", 0, 0, 0], ["O", "4i", 0.1048, 0, 0.6846], ["O", "4i", 0.1702, 0, 0.226], ["O", "4i", 0.3564, 0, 0.5435], ["O", "4i", 0.439, 0, 0.0834]], "relaxed_in": "r²SCAN", "starting_structure": "a calculated one, made by putting other elements into a structure from the Materials Project or the Crystallography Open Database and relaxing it with the learned potential PET-OMat"}, "values": {"r²SCAN_gap_without_the_coupling_eV": 2.91, "r²SCAN_gap_with_the_coupling_eV": 2.9, "valence_top_at": "near k = (0.56, 0, −0.2)", "conduction_bottom_at": "zone-boundary point k = (1, 0, 0)", "valence_spin_splitting_meV": 0, "valence_spin_splitting_coefficient_α_eV_Å": 0, "conduction_spin_splitting_meV": 0, "conduction_spin_splitting_coefficient_α_eV_Å": 0}, "ground_state": {"method": "r²SCAN", "program": "dft", "energy_above_hull_meV_per_atom": 21, "magnetic_order": "none"}, "notes_on_the_results": {"notes": ["Without the coupling, neither edge is a threefold level that lies clear of the other bands, so no split-off energy is given."]}, "run_times": {"this_property": ["r²SCAN+SOC single point with band energies (13 atoms, 80 k-points, with a search for the band edges): 86 s on 16 vCPUs (Intel Xeon)."]}}